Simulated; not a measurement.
{"material": "Zn₀.₃₁₂₅Cd₀.₆₈₇₅S₀.₆₂₅Te₀.₃₇₅/GaSb on GaSb(110)", "family": "junctions between semiconductors of different families", "design": {"substrate": "GaSb", "face": "110", "first": "Zn0.3125Cd0.6875S0.625Te0.375", "second": "GaSb"}, "junction": "Zn₀.₃₁₂₅Cd₀.₆₈₇₅S₀.₆₂₅Te₀.₃₇₅/GaSb on GaSb(110)", "substrate": "GaSb", "face": "110", "method": "VASP 6.6.1, with our DFT code for larger cells. Each layer is strained to the substrate's lattice and relaxed in r²SCAN+rVV10. Its band edges are HSE06's, plus the shift that spin–orbit coupling gives the valence edge in r²SCAN. A superlattice of the two, relaxed in r²SCAN, lines them up. An alloy's conduction edge is the centre of its lowest unfolded valley. An alloy's valence edge comes from the centre of its cell's three top levels, split again by the standard three-band formula, with its parents' calculated splitting under this strain and the cell's own strength of spin–orbit coupling. For the first layer, our DFT code then relaxed the small cell and several random ones of 256 atoms in r²SCAN+rVV10, under the same strain, and calculated their levels in HSE06. The random cells' mean edges take the place of the small cell's. They are lined up with that cell by the mean potential at their atoms. The two programs' energies are matched at the small cell's highest filled and lowest empty levels, and our DFT code's unfolded weights are scaled to match VASP's in the small cell. The superlattice, the spin–orbit shift and the structures that are shown are the small cell's. In each random cell, the top levels that the strain leaves within 0.1 eV of the highest are averaged and split again, and a valley's centre leaves out levels over 1 eV above its median.", "check_against_measurements": {"summary": "Against 14 measured junctions between families, the barrier for holes missed by 0.38 eV on average and by up to 0.75. Ten have germanium or its tin alloy as one side, six of them from one laboratory, and all ten steps came out too large in size. Only two join a III–V to a II–VI, and both came out about 0.2 eV too small. The other two, with silicon and copper chloride, came out 0.6 eV too small, and silicon-rich layers were left out of these rules after that was seen. Ten were measured on (001), where the offset depends on the interface's make-up, and all were calculated on (110). Barriers for electrons missed by 0.34 on average, their changes were no better than predicting none, and the gaps weren't scored.", "properties": {"barrier for holes": {"bar": "missed, with values 0.38 eV off on average against a bar of 0.34, though its error in a change is 0.17 where predicting no change has 0.49", "least_change_taken_as_resolved": "0.65 eV"}}, "failed": {"barrier for electrons": "an error in a change of 0.34 eV, against a bar of 0.17 and 0.33 for predicting no change"}}, "limits": "The atoms are at rest and the interfaces abrupt. Each layer is taken as coherent and uniform, whether or not it could be grown so. This method's gaps are mostly too small, by up to about 0.3 eV in cubic III–V compounds, 0.5 in cubic II–VI ones and 0.9 in ZnO, so it can close a narrow gap that is really open. Real interfaces between families mix and dope each other, which is left out. The random cells' standard errors are only from the scatter between them, and their edges aren't known to have converged with their size. A widely spread valley's centre is only a rough stand-in for a band edge, since real states lie below it. It depends a little on how the two programs' energies are matched, and on how far up its levels are counted. In the first layer, counting them up to 1.6 eV, with a weight that falls from 1.2 eV, would raise the conduction edge by 0.02 eV (2% of its gap). Alloys of very unlike anions can have partly localised states above their valence edge. In the first layer, the spin–orbit shift is worked out from the small cell's three highest levels, though one of them is folded from another wave vector, so it's only approximate. The check against measurements was made without the larger cells, so it doesn't test that step.", "definition": "A barrier is the step in energy that a carrier meets in passing from the first layer into the second, as the mean of the superlattice's two interfaces. For electrons it is the second layer's conduction edge less the first's, and for holes the first layer's valence edge less the second's.", "barriers_eV": {"HSE06": {"electrons": 0.456, "holes": -1.043}, "HSE06 with spin–orbit coupling": {"electrons": 0.456, "holes": -1.183}}, "alignment_as_calculated": "of type II, with electrons in the first layer and holes in the second, whose edges lie 0.14 eV apart (within the method's error of touching), though its smaller barrier is near enough to zero for the method's error to change the type", "first_layer": {"material": "Zn0.3125Cd0.6875S0.625Te0.375", "cell": "one special quasirandom structure of 32 atoms, and 4 random cells of 256 for its edges", "unstrained_a_by_Vegards_law_A": 5.964, "mean_strain_in_plane_percent": 2.43, "strain_along_growth_axis_percent": -2.43, "mean_tensile_stress_in_plane_GPa": 2.2, "mean_bond_lengths_A": {"Cd–S": 2.586, "Cd–Te": 2.801, "Zn–S": 2.391, "Zn–Te": 2.682}, "band_gap_eV": {"HSE06": 1.402, "HSE06 with spin–orbit coupling": 1.32}, "standard_errors_of_the_random_cells_mean_eV": {"valence_edge": 0.014, "conduction_edge": 0.003, "gap": 0.014}, "HSE06_valleys_above_conduction_edge_eV": {"Γ": [0.0], "L": [1.39, 1.39, 1.71, 1.71], "X": [1.91, 1.91, 1.85], "Δ": [2.02, 2.02, 1.96]}, "splitting_of_top_two_valence_bands_from_its_parents_under_this_strain_eV": 0.168, "small_cells_own_highest_level_above_the_valence_edge_eV": 0.426, "structure_before_relaxing": {"cell_A": [[8.639, 0.0, 0.0], [0.0, 12.218, 0.0], [0.0, 0.0, 8.314]], "symbols": ["Zn", "S", "Zn", "Te", "Cd", "S", "Zn", "S", "Cd", "S", "Cd", "Te", "Zn", "S", "Cd", "Te", "Cd", "Te", "Cd", "S", "Cd", "Te", "Zn", "S", "Cd", "S", "Cd", "Te", "Cd", "S", "Cd", "S"], "positions_A": [[0.0, 0.0, 1.039], [0.0, 1.527, 3.118], [2.16, 3.054, 3.118], [2.16, 4.582, 1.039], [0.0, 0.0, 5.196], [0.0, 1.527, 7.274], [2.16, 3.054, 7.274], [2.16, 4.582, 5.196], [0.0, 6.109, 1.039], [0.0, 7.636, 3.118], [2.16, 9.164, 3.118], [2.16, 10.691, 1.039], [0.0, 6.109, 5.196], [0.0, 7.636, 7.274], [2.16, 9.164, 7.274], [2.16, 10.691, 5.196], [4.32, 0.0, 1.039], [4.32, 1.527, 3.118], [6.48, 3.054, 3.118], [6.48, 4.582, 1.039], [4.32, 0.0, 5.196], [4.32, 1.527, 7.274], [6.48, 3.054, 7.274], [6.48, 4.582, 5.196], [4.32, 6.109, 1.039], [4.32, 7.636, 3.118], [6.48, 9.164, 3.118], [6.48, 10.691, 1.039], [4.32, 6.109, 5.196], [4.32, 7.636, 7.274], [6.48, 9.164, 7.274], [6.48, 10.691, 5.196]]}, "structure_after_relaxing": {"cell_A": [[8.639, 0.0, 0.0], [0.0, 12.218, 0.0], [0.0, 0.0, 8.229]], "symbols": ["Zn", "S", "Zn", "Te", "Cd", "S", "Zn", "S", "Cd", "S", "Cd", "Te", "Zn", "S", "Cd", "Te", "Cd", "Te", "Cd", "S", "Cd", "Te", "Zn", "S", "Cd", "S", "Cd", "Te", "Cd", "S", "Cd", "S"], "positions_A": [[0.015, 0.379, 1.004], [0.064, 1.655, 3.034], [1.926, 3.109, 3.279], [2.107, 4.535, 1.045], [-0.094, 0.154, 5.168], [-0.045, 1.758, 7.248], [1.932, 3.115, 7.047], [1.94, 4.568, 5.156], [-0.126, 6.192, 1.013], [-0.064, 7.417, 3.263], [2.129, 8.783, 3.091], [1.949, 10.714, 1.02], [-0.028, 5.987, 5.17], [-0.046, 7.455, 7.026], [2.137, 8.803, 7.19], [2.155, 10.675, 5.139], [4.254, 0.045, 0.98], [4.229, 1.791, 3.15], [6.644, 3.215, 3.083], [6.555, 4.58, 0.907], [4.536, -0.099, 5.183], [4.357, 1.904, 7.129], [6.687, 3.262, 7.184], [6.655, 4.641, 5.246], [4.472, 6.053, 1.004], [4.382, 7.492, 3.137], [6.518, 8.993, 3.214], [6.631, 10.796, 1.033], [4.302, 5.867, 5.164], [4.379, 7.532, 7.142], [6.527, 9.007, 7.079], [6.598, 10.675, 5.143]]}}, "second_layer": {"material": "GaSb", "cell": "four atoms", "unstrained_a_by_Vegards_law_A": 6.109, "mean_strain_in_plane_percent": 0.0, "strain_along_growth_axis_percent": 0.0, "mean_tensile_stress_in_plane_GPa": -0.1, "mean_bond_lengths_A": {"Ga–Sb": 2.645}, "band_gap_eV": {"HSE06": 0.815, "HSE06 with spin–orbit coupling": 0.593}, "HSE06_valleys_above_conduction_edge_eV": {"Γ": [-0.0], "L": [0.19, 0.19, 0.19, 0.19], "Δ": [0.55, 0.55, 0.55], "X": [0.6, 0.6, 0.6]}, "r2SCAN_splitting_of_top_two_valence_bands_eV": 0.0, "structure_before_relaxing": {"cell_A": [[4.32, 0.0, 0.0], [0.0, 6.109, 0.0], [0.0, 0.0, 4.32]], "symbols": ["Ga", "Sb", "Ga", "Sb"], "positions_A": [[0.0, 0.0, 1.08], [0.0, 1.527, 3.24], [2.16, 3.054, 3.24], [2.16, 4.582, 1.08]]}, "structure_after_relaxing": {"cell_A": [[4.32, 0.0, 0.0], [0.0, 6.109, 0.0], [0.0, 0.0, 4.32]], "symbols": ["Ga", "Sb", "Ga", "Sb"], "positions_A": [[0.0, 0.0, 1.08], [0.0, 1.527, 3.24], [2.16, 3.054, 3.24], [2.16, 4.582, 1.08]]}}, "superlattice_before_relaxing": {"cell_A": [[8.639, 0.0, 0.0], [0.0, 12.218, 0.0], [0.0, 0.0, 33.738]], "symbols": ["Zn", "S", "Zn", "Te", "Cd", "S", "Zn", "S", "Cd", "S", "Cd", "Te", "Zn", "S", "Cd", "Te", "Cd", "Te", "Cd", "S", "Cd", "Te", "Zn", "S", "Cd", "S", "Cd", "Te", "Cd", "S", "Cd", "S", "Zn", "S", "Zn", "Te", "Cd", "S", "Zn", "S", "Cd", "S", "Cd", "Te", "Zn", "S", "Cd", "Te", "Cd", "Te", "Cd", "S", "Cd", "Te", "Zn", "S", "Cd", "S", "Cd", "Te", "Cd", "S", "Cd", "S", "Ga", "Sb", "Ga", "Sb", "Ga", "Sb", "Ga", "Sb", "Ga", "Sb", "Ga", "Sb", "Ga", "Sb", "Ga", "Sb", "Ga", "Sb", "Ga", "Sb", "Ga", "Sb", "Ga", "Sb", "Ga", "Sb", "Ga", "Sb", "Ga", "Sb", "Ga", "Sb", "Ga", "Sb", "Ga", "Sb", "Ga", "Sb", "Ga", "Sb", "Ga", "Sb", "Ga", "Sb", "Ga", "Sb", "Ga", "Sb", "Ga", "Sb", "Ga", "Sb", "Ga", "Sb", "Ga", "Sb", "Ga", "Sb", "Ga", "Sb", "Ga", "Sb", "Ga", "Sb"], "positions_A": [[0.015, 0.379, 1.004], [0.064, 1.655, 3.034], [1.926, 3.109, 3.279], [2.107, 4.535, 1.045], [8.545, 0.154, 5.168], [8.594, 1.758, 7.248], [1.932, 3.115, 7.047], [1.94, 4.568, 5.156], [8.513, 6.192, 1.013], [8.575, 7.417, 3.263], [2.129, 8.783, 3.091], [1.949, 10.714, 1.02], [8.612, 5.987, 5.17], [8.594, 7.455, 7.026], [2.137, 8.803, 7.19], [2.155, 10.675, 5.139], [4.254, 0.045, 0.98], [4.229, 1.791, 3.15], [6.644, 3.215, 3.083], [6.555, 4.58, 0.907], [4.536, 12.119, 5.183], [4.357, 1.904, 7.129], [6.687, 3.262, 7.184], [6.655, 4.641, 5.246], [4.472, 6.053, 1.004], [4.382, 7.492, 3.137], [6.518, 8.993, 3.214], [6.631, 10.796, 1.033], [4.302, 5.867, 5.164], [4.379, 7.532, 7.142], [6.527, 9.007, 7.079], [6.598, 10.675, 5.143], [0.015, 0.379, 9.233], [0.064, 1.655, 11.263], [1.926, 3.109, 11.508], [2.107, 4.535, 9.275], [8.545, 0.154, 13.398], [8.594, 1.758, 15.477], [1.932, 3.115, 15.277], [1.94, 4.568, 13.386], [8.513, 6.192, 9.243], [8.575, 7.417, 11.493], [2.129, 8.783, 11.321], [1.949, 10.714, 9.249], [8.612, 5.987, 13.399], [8.594, 7.455, 15.255], [2.137, 8.803, 15.419], [2.155, 10.675, 13.369], [4.254, 0.045, 9.209], [4.229, 1.791, 11.379], [6.644, 3.215, 11.312], [6.555, 4.58, 9.137], [4.536, 12.119, 13.412], [4.357, 1.904, 15.358], [6.687, 3.262, 15.413], [6.655, 4.641, 13.476], [4.472, 6.053, 9.234], [4.382, 7.492, 11.367], [6.518, 8.993, 11.444], [6.631, 10.796, 9.263], [4.302, 5.867, 13.393], [4.379, 7.532, 15.372], [6.527, 9.007, 15.308], [6.598, 10.675, 13.373], [0.0, -0.0, 17.539], [0.0, 1.527, 19.699], [2.16, 3.054, 19.699], [2.16, 4.582, 17.539], [0.0, -0.0, 21.859], [0.0, 1.527, 24.018], [2.16, 3.054, 24.018], [2.16, 4.582, 21.859], [0.0, -0.0, 26.178], [0.0, 1.527, 28.338], [2.16, 3.054, 28.338], [2.16, 4.582, 26.178], [0.0, -0.0, 30.498], [0.0, 1.527, 32.658], [2.16, 3.054, 32.658], [2.16, 4.582, 30.498], [0.0, 6.109, 17.539], [0.0, 7.636, 19.699], [2.16, 9.164, 19.699], [2.16, 10.691, 17.539], [0.0, 6.109, 21.859], [0.0, 7.636, 24.018], [2.16, 9.164, 24.018], [2.16, 10.691, 21.859], [0.0, 6.109, 26.178], [0.0, 7.636, 28.338], [2.16, 9.164, 28.338], [2.16, 10.691, 26.178], [0.0, 6.109, 30.498], [0.0, 7.636, 32.658], [2.16, 9.164, 32.658], [2.16, 10.691, 30.498], [4.32, -0.0, 17.539], [4.32, 1.527, 19.699], [6.48, 3.054, 19.699], [6.48, 4.582, 17.539], [4.32, -0.0, 21.859], [4.32, 1.527, 24.018], [6.48, 3.054, 24.018], [6.48, 4.582, 21.859], [4.32, -0.0, 26.178], [4.32, 1.527, 28.338], [6.48, 3.054, 28.338], [6.48, 4.582, 26.178], [4.32, -0.0, 30.498], [4.32, 1.527, 32.658], [6.48, 3.054, 32.658], [6.48, 4.582, 30.498], [4.32, 6.109, 17.539], [4.32, 7.636, 19.699], [6.48, 9.164, 19.699], [6.48, 10.691, 17.539], [4.32, 6.109, 21.859], [4.32, 7.636, 24.018], [6.48, 9.164, 24.018], [6.48, 10.691, 21.859], [4.32, 6.109, 26.178], [4.32, 7.636, 28.338], [6.48, 9.164, 28.338], [6.48, 10.691, 26.178], [4.32, 6.109, 30.498], [4.32, 7.636, 32.658], [6.48, 9.164, 32.658], [6.48, 10.691, 30.498]]}, "superlattice_after_relaxing": {"cell_A": [[8.639, 0.0, 0.0], [0.0, 12.218, 0.0], [0.0, 0.0, 33.738]], "symbols": ["Zn", "S", "Zn", "Te", "Cd", "S", "Zn", "S", "Cd", "S", "Cd", "Te", "Zn", "S", "Cd", "Te", "Cd", "Te", "Cd", "S", "Cd", "Te", "Zn", "S", "Cd", "S", "Cd", "Te", "Cd", "S", "Cd", "S", "Zn", "S", "Zn", "Te", "Cd", "S", "Zn", "S", "Cd", "S", "Cd", "Te", "Zn", "S", "Cd", "Te", "Cd", "Te", "Cd", "S", "Cd", "Te", "Zn", "S", "Cd", "S", "Cd", "Te", "Cd", "S", "Cd", "S", "Ga", "Sb", "Ga", "Sb", "Ga", "Sb", "Ga", "Sb", "Ga", "Sb", "Ga", "Sb", "Ga", "Sb", "Ga", "Sb", "Ga", "Sb", "Ga", "Sb", "Ga", "Sb", "Ga", "Sb", "Ga", "Sb", "Ga", "Sb", "Ga", "Sb", "Ga", "Sb", "Ga", "Sb", "Ga", "Sb", "Ga", "Sb", "Ga", "Sb", "Ga", "Sb", "Ga", "Sb", "Ga", "Sb", "Ga", "Sb", "Ga", "Sb", "Ga", "Sb", "Ga", "Sb", "Ga", "Sb", "Ga", "Sb", "Ga", "Sb", "Ga", "Sb", "Ga", "Sb"], "positions_A": [[0.033, 0.145, 1.181], [0.062, 1.481, 3.156], [1.933, 2.925, 3.333], [2.124, 4.435, 1.139], [8.541, -0.034, 5.268], [8.601, 1.574, 7.32], [1.94, 2.927, 7.094], [1.945, 4.379, 5.217], [8.499, 6.105, 1.012], [8.579, 7.207, 3.345], [2.134, 8.541, 3.074], [2.018, 10.55, 1.042], [8.614, 5.804, 5.254], [8.603, 7.284, 7.1], [2.141, 8.658, 7.187], [2.147, 10.49, 5.097], [4.283, -0.032, 0.919], [4.238, 1.622, 3.167], [6.65, 3.051, 3.128], [6.504, 4.459, 0.947], [4.529, 11.942, 5.206], [4.359, 1.699, 7.185], [6.691, 3.067, 7.237], [6.661, 4.45, 5.308], [4.457, 6.043, 1.024], [4.388, 7.299, 3.268], [6.52, 8.769, 3.254], [6.61, 10.624, 1.096], [4.307, 5.67, 5.267], [4.379, 7.369, 7.212], [6.53, 8.838, 7.113], [6.593, 10.492, 5.161], [0.024, 0.184, 9.284], [0.069, 1.479, 11.288], [1.931, 2.933, 11.533], [2.122, 4.355, 9.313], [8.55, -0.042, 13.387], [8.619, 1.605, 15.435], [1.933, 3.058, 15.37], [1.945, 4.401, 13.399], [8.526, 6.014, 9.318], [8.581, 7.246, 11.569], [2.133, 8.611, 11.361], [1.968, 10.537, 9.28], [8.617, 5.821, 13.474], [8.624, 7.302, 15.383], [2.133, 8.771, 15.661], [2.136, 10.463, 13.435], [4.265, -0.115, 9.308], [4.239, 1.607, 11.505], [6.65, 3.041, 11.322], [6.556, 4.412, 9.168], [4.52, 11.894, 13.518], [4.333, 1.685, 15.486], [6.695, 3.082, 15.399], [6.648, 4.474, 13.472], [4.475, 5.894, 9.298], [4.388, 7.326, 11.43], [6.524, 8.825, 11.498], [6.635, 10.616, 9.308], [4.294, 5.699, 13.443], [4.342, 7.38, 15.44], [6.523, 8.894, 15.487], [6.602, 10.479, 13.437], [-0.005, 0.206, 17.427], [0.001, 1.71, 19.62], [2.161, 3.241, 19.65], [2.137, 4.665, 17.433], [-0.002, 0.166, 21.787], [-0.007, 1.711, 23.95], [2.152, 3.243, 23.969], [2.162, 4.77, 21.803], [-0.003, 0.19, 26.127], [-0.002, 1.713, 28.303], [2.154, 3.246, 28.303], [2.152, 4.766, 26.133], [-0.012, 0.201, 30.481], [-0.018, 1.608, 32.725], [2.13, 3.114, 32.549], [2.153, 4.768, 30.474], [-0.005, 6.195, 17.488], [0.003, 7.829, 19.591], [2.146, 9.379, 19.708], [2.134, 10.839, 17.53], [-0.003, 6.288, 21.752], [-0.008, 7.804, 23.931], [2.15, 9.325, 24.003], [2.161, 10.866, 21.872], [-0.003, 6.294, 26.097], [-0.001, 7.821, 28.253], [2.157, 9.351, 28.296], [2.154, 10.871, 26.139], [-0.013, 6.275, 30.39], [-0.027, 7.762, 32.545], [2.131, 9.254, 32.477], [2.162, 10.906, 30.434], [4.317, 0.106, 17.613], [4.315, 1.701, 19.703], [6.477, 3.229, 19.675], [6.507, 4.661, 17.473], [4.319, 0.173, 21.844], [4.318, 1.722, 23.972], [6.478, 3.249, 23.988], [6.473, 4.769, 21.818], [4.316, 0.176, 26.103], [4.309, 1.717, 28.236], [6.472, 3.23, 28.32], [6.481, 4.766, 26.157], [4.326, 0.222, 30.389], [4.341, 1.705, 32.542], [6.511, 3.207, 32.664], [6.479, 4.753, 30.494], [4.33, 6.159, 17.455], [4.313, 7.825, 19.56], [6.488, 9.365, 19.656], [6.497, 10.843, 17.476], [4.319, 6.309, 21.749], [4.317, 7.81, 23.942], [6.479, 9.335, 23.981], [6.474, 10.861, 21.83], [4.317, 6.286, 26.109], [4.31, 7.808, 28.276], [6.471, 9.335, 28.283], [6.478, 10.872, 26.13], [4.325, 6.297, 30.454], [4.333, 7.802, 32.617], [6.497, 9.304, 32.499], [6.471, 10.901, 30.416]]}, "run_times": ["r²SCAN+rVV10 relaxation of the 32-atom cell in our DFT code (32 atoms): 18 s on 16 vCPUs (AMD EPYC).", "HSE06 levels of the 32-atom cell in our DFT code (32 atoms): 34 s on 16 vCPUs (Intel Xeon).", "r²SCAN+rVV10 relaxation of a random cell of 256 atoms in our DFT code, 4 runs (256 atoms): 539 to 1,362 s each on 32 vCPUs (Intel Xeon).", "HSE06 levels of a random cell of 256 atoms in our DFT code, 4 runs (256 atoms): 30 to 38 s each on one H100."]}